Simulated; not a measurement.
{"formula": "MgC2", "space_group": "P4_2/mnm", "property": "refractive index and optical absorption", "method": {"name": "r²SCAN by independent particles, moved to HSE06's gap, without excitons, local fields, phonons or spin–orbit coupling", "program": "dft", "known_error": "In our tests on 54 crystals with direct gaps over 1.2 eV, it missed the refractive index measured below the gap by 3% on average, while Abbe numbers were about a quarter too high, and absorption near the edge was often only half the measured."}, "notes": ["Local fields, which are strong in a molecule or a molecular ion, would lower the index most along its bonds, and can halve the birefringence.", "The onsets share the error of HSE06's gap. In our tests on 150 semiconductors to which it gave 1 to 4 eV, HSE06 missed the measured gap by 0.3 eV on average, and was up to about 1 eV too narrow in ionic ones.", "The remaining notes are on the crystal's structure and ground state.", "The gap in r²SCAN is typically 20 to 30% too narrow, by our tests."], "structure": {"cell": {"a": 3.936, "c": 4.935}, "sites": [["Mg", "2a", 0, 0, 0], ["C", "4f", 0.3882, 0.3882, 0]], "relaxed_in": "r²SCAN", "starting_structure": "a calculated one from the Materials Project"}, "values": {"refractive_index_at_long_wavelengths": 2.01, "electronic_permittivity": 4.05, "refractive_index_at_589_nm": 2.07, "refractive_index_at_589_nm_by_polarisation": {"across c": 2.14, "along c": 1.91}, "birefringence_at_long_wavelengths": 0.205, "birefringence_at_589_nm": 0.232, "abbe_number": 25, "onset_of_direct_absorption_at_1_per_μm_eV": 4.02, "onset_above_band_gap_eV": 0.25, "onset_of_direct_absorption_at_10_per_μm_eV": 5.73, "direct_absorption_at_589_nm_per_μm": 0, "efficiency_of_an_ideal_solar_cell_0.5_μm_thick_by_direct_absorption_percent": 0.0}, "ground_state": {"method": "r²SCAN", "program": "dft", "energy_above_hull_meV_per_atom": 310, "magnetic_order": "none"}, "notes_on_the_results": {"notes": ["Every transition is moved up by 0.72 eV, which makes the least direct gap 3.99 eV, as in HSE06. The band gap in HSE06 is 3.77 eV, and without phonons nothing is absorbed between the two.", "The transition across r²SCAN's least direct gap, at Γ, is allowed: its Kane energy 2|p|²/m is 1.9 eV, as a mean over polarisations (2.8 across c and 0.00 along c). That is summed over the 2 transitions within about 0.03 eV of the lowest.", "Some polarisation reaches 1 per μm at 4.01 eV, and at 5.88 eV all of them do, a spread of 1.87 eV. By axis, it is first reached at 4.01 eV across c and 5.88 eV along c.", "Up to 11 eV, the mean ε₂, smoothed, has peaks of 8.0 at 6.2 eV, 11 at 7.2 eV and 4.0 at 8.9 eV."]}, "run_times": {"this_property": ["HSE06 single point with band energies (6 atoms, 108 k-points, bands at 4 k-points): 6 s on 16 vCPUs (AMD EPYC).", "r²SCAN single point with independent-particle optics, 2 runs (6 atoms, 200 k-points): 4 s (1 k-point for the optics, 10 empty bands) and 19 s (18 empty bands) on 4 vCPUs (Intel Xeon).", "Together these used 3.1 vCPU-minutes."]}}